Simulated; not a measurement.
{"material": "amorphous SiO₂/largely crystalline HfO₂ with an oxide layer of 75% Ta and 25% Ce", "family": "dipole layers between amorphous silica and largely crystalline hafnia", "design": {"dopant": "Ce", "codopant": "Ta", "share": 75}, "added_cations_1e14_per_cm2": {"Ce": 1.81, "Ta": 5.44}, "method": "Learned potentials made this structure. NEP89 quenched the two films, and PET-MAD relaxed them, and then, with every mass set to 25 u, melted the middle of the stack at 5000 K, held it at 3200 K for 4.5 ps, cooled it to 1400 K in 9 ps and then to 100 K, and relaxed it. r²SCAN at 500 eV (PAW, Γ point, dipole correction) then relaxed it for up to 12 steps, towards 0.12 eV/Å. Atoms tagged 0 stayed where the potentials put them, and those tagged 2 moved as one body. The undoped stacks' and crystalline oxides' values were calculated beforehand in the DFT code, with the same PAW files. A threshold shift is the vacuum step of a blank, which is the same stack with a layer of HfO₂, less this stack's.", "check_against_measurements": "This method missed its check: for six elements, differences between mean shifts were 0.32 V off, where 0.25 was allowed and predicting no change gives 0.44. That supports a large change's direction, and not its size. The other quantities are unchecked. No measured shift was compared for Ce.", "limits": "There is no silicon channel, gate metal or fixed charge, and the layer was put at the interface by hand. The potentials have no explicit long-range electrostatics. PET-MAD's energies favour large dipoles more than r²SCAN's do, so it probably exaggerates differences between layers. The slab's free faces can set its gap. The melt's height is fixed by an assumed volume for each oxide, which the added thickness mostly repeats.", "note": "This is one small glass. Its step scatters from glass to glass by 0.6 to 1.2 V, depending on the layer, so only the mean of many is a prediction. A state's shares are as the DFT code divides it among the atoms, and another division would give other shares.", "zero_of_the_shifts": "The blank only adds HfO₂ to HfO₂, which should shift nothing, yet its vacuum step lies 0.26 ± 0.05 V from that of the stack with no layer, for an unknown cause. So the zero of these shifts is unsure by about that much, and those from the blank were mostly more negative than the measured ones.", "threshold_shift_of_all_cells_V": {"mean": -0.377, "standard_error": 0.063, "cells": 125, "mean_from_the_stack_with_no_layer": -0.113}, "r2SCAN": {"vacuum_step_hafnia_less_silica_eV": -2.353, "slab_gap_eV": 0.932, "highest_filled_state_shares": {"Si": 0.06, "O": 0.93, "Hf": 0.0, "Ta": 0.0, "Ce": 0.01}, "lowest_empty_state_shares": {"Si": 0.0, "O": 0.05, "Hf": 0.0, "Ta": 0.0, "Ce": 0.95}, "threshold_shift_V": 0.44, "largest_force_left_eV_per_angstrom": 0.115, "dopants": {"Ce": {"effective_coordination_number": 4.13, "oxygen_bond_angstrom": 2.194, "share_of_its_oxygens_on_Si": 0.44, "share_of_its_oxygens_on_Hf": 0.44}, "Ta": {"effective_coordination_number": 4.97, "oxygen_bond_angstrom": 1.923, "share_of_its_oxygens_on_Si": 0.15, "share_of_its_oxygens_on_Hf": 0.65}}, "Si_O_Si_bridges": 45, "oxygens_on_one_Si": 7, "O_O_bonds": 0}, "structure_from_the_learned_potentials": {"cell_angstrom": [10.5, 10.5, 30.0], "elements": "Si Si O O O O Si Si O Si Si Si O O Si O O O O O Si Si Si O Si Si O O Si Si O Si O O O O O Si Si O O O O O O O O O O O Si O Si O O O Si O O O Si O O O O O O O O Si Si O O O O O O O O Hf Hf O Hf Hf O O Hf O O Hf Hf O O O Hf O O O O O O O Hf O O Hf Hf Hf Hf O O Hf Hf O O O Hf Hf O O O O O O Hf O O Hf Hf O O O O Hf O O Hf O O O Hf O Hf O O O Ta O O O O O Ta O Ta O O O Ta Ta O O O O Ce O O Ta O O Ce", "tags": "010100010111011111010101011000001110111100011011101101011010000110011010122222112222222112211212121211111112222112212221112122121212211111221111111111111111111111111111111", "positions_angstrom": [[0.085, 1.847, 6.459], [1.022, 8.097, 9.473], [5.733, 1.923, 9.122], [3.54, 1.586, 12.045], [9.48, 2.924, 5.828], [9.494, 8.159, 6.399], [8.336, 3.964, 6.455], [1.37, 8.678, 12.54], [6.788, 7.422, 6.169], [3.212, 3.228, 11.65], [6.883, 1.456, 10.147], [3.528, 0.191, 12.807], [6.843, 3.628, 5.88], [10.06, 4.845, 12.308], [4.97, 8.219, 11.333], [2.686, 4.814, 12.076], [4.374, 6.824, 11.822], [2.068, 10.024, 13.096], [8.656, 5.58, 6.35], [8.54, 6.566, 13.496], [0.212, 9.227, 6.75], [0.027, 3.362, 11.755], [4.4, 2.756, 8.727], [9.705, 2.407, 12.843], [8.275, 7.118, 6.831], [8.83, 7.208, 9.887], [1.284, 8.772, 10.917], [4.267, 8.167, 5.388], [3.259, 9.254, 6.138], [3.869, 7.798, 8.506], [1.657, 8.867, 6.027], [5.261, 3.991, 6.141], [6.478, 2.517, 14.193], [8.207, 6.063, 10.843], [4.055, 5.851, 14.152], [4.216, 2.88, 5.516], [2.103, 7.289, 12.967], [7.577, 9.36, 11.5], [8.551, 5.463, 12.314], [3.632, 3.294, 10.034], [1.594, 2.156, 5.91], [10.28, 0.24, 6.263], [2.362, 7.375, 8.934], [4.858, 8.137, 9.725], [4.256, 9.533, 11.92], [8.092, 7.309, 8.451], [8.335, 1.549, 9.451], [4.74, 3.664, 12.427], [6.81, 2.287, 11.518], [3.715, 9.208, 7.708], [6.231, 3.222, 12.702], [8.741, 8.649, 10.635], [5.203, 6.975, 6.067], [7.412, 4.386, 12.789], [8.313, 3.641, 8.035], [8.174, 10.019, 12.87], [9.227, 9.496, 13.993], [0.012, 2.103, 8.061], [10.403, 6.935, 9.621], [4.516, 6.73, 7.507], [3.172, 1.799, 6.187], [5.078, 5.465, 5.441], [3.427, 1.845, 7.798], [1.527, 2.845, 11.662], [9.898, 3.424, 10.247], [3.462, 0.288, 5.631], [4.916, 3.97, 7.753], [5.471, 0.94, 18.863], [6.763, 10.407, 10.591], [9.313, 2.744, 8.929], [3.247, 6.137, 12.728], [0.502, 9.185, 8.369], [10.403, 8.726, 13.22], [4.347, 4.3, 22.799], [1.87, 2.545, 24.557], [4.679, 6.05, 24.611], [9.929, 2.543, 24.612], [1.87, 6.047, 24.558], [2.955, 0.781, 19.027], [9.662, 5.86, 18.817], [3.236, 9.547, 23.084], [7.119, 9.548, 24.556], [5.824, 7.796, 24.186], [0.572, 4.292, 24.187], [4.346, 0.798, 22.8], [1.819, 7.798, 22.599], [0.572, 7.793, 24.186], [5.616, 9.62, 20.673], [3.194, 7.919, 15.89], [0.575, 0.793, 24.187], [8.487, 9.546, 23.084], [8.359, 4.226, 18.937], [8.576, 8.51, 15.12], [9.599, 0.794, 22.799], [4.293, 2.519, 19.32], [7.069, 7.793, 22.599], [10.151, 7.872, 19.227], [1.87, 9.545, 24.557], [2.952, 2.536, 20.951], [7.121, 6.048, 24.558], [4.295, 5.75, 17.253], [0.341, 9.609, 20.712], [6.947, 4.324, 20.478], [5.49, 4.224, 19.044], [5.691, 2.553, 20.849], [1.444, 7.795, 20.457], [1.514, 4.184, 20.494], [3.235, 6.049, 23.084], [5.822, 0.796, 24.186], [4.678, 9.546, 24.611], [7.117, 2.545, 24.556], [4.281, 9.611, 19.098], [7.215, 8.934, 16.774], [9.93, 6.044, 24.609], [1.819, 4.296, 22.601], [8.68, 6.638, 17.114], [8.486, 2.543, 23.085], [8.486, 6.044, 23.084], [4.676, 2.55, 24.612], [8.195, 9.482, 20.99], [2.89, 9.465, 20.913], [0.404, 5.853, 20.516], [9.597, 4.292, 22.8], [8.231, 2.612, 20.941], [3.236, 2.548, 23.084], [7.069, 0.795, 22.6], [0.155, 0.659, 18.781], [5.821, 4.297, 24.188], [9.403, 2.483, 19.155], [7.066, 4.298, 22.601], [8.185, 6.179, 20.639], [1.819, 0.798, 22.599], [9.597, 7.795, 22.797], [6.694, 7.78, 20.503], [2.883, 4.203, 18.975], [2.901, 6.108, 20.843], [6.728, 0.849, 20.552], [3.874, 2.643, 17.185], [4.348, 7.798, 22.798], [9.929, 9.544, 24.611], [1.602, 0.728, 20.484], [0.394, 2.466, 20.631], [4.307, 5.863, 19.34], [5.1, 7.685, 19.146], [9.214, 2.045, 16.973], [9.776, 0.313, 14.857], [9.296, 9.599, 19.355], [7.582, 8.531, 18.801], [9.121, 9.723, 17.375], [0.48, 7.076, 15.437], [5.184, 9.536, 17.196], [2.53, 8.156, 18.702], [2.084, 3.475, 17.171], [1.094, 9.501, 16.763], [9.238, 6.47, 15.303], [2.06, 4.572, 15.841], [1.34, 1.853, 16.463], [0.958, 6.248, 17.856], [10.43, 0.585, 16.684], [1.609, 7.733, 16.913], [8.184, 0.804, 19.193], [6.269, 7.383, 15.763], [7.061, 0.241, 15.882], [9.211, 4.588, 15.286], [5.171, 1.025, 15.979], [4.228, 0.356, 14.282], [5.689, 5.967, 20.846], [4.567, 6.681, 15.727], [6.497, 8.221, 11.86], [0.427, 3.85, 18.497], [8.661, 2.598, 14.618]]}, "structure_after_r2SCAN": {"cell_angstrom": [10.5, 10.5, 30.0], "elements": "Si Si O O O O Si Si O Si Si Si O O Si O O O O O Si Si Si O Si Si O O Si Si O Si O O O O O Si Si O O O O O O O O O O O Si O Si O O O Si O O O Si O O O O O O O O Si Si O O O O O O O O Hf Hf O Hf Hf O O Hf O O Hf Hf O O O Hf O O O O O O O Hf O O Hf Hf Hf Hf O O Hf Hf O O O Hf Hf O O O O O O Hf O O Hf Hf O O O O Hf O O Hf O O O Hf O Hf O O O Ta O O O O O Ta O Ta O O O Ta Ta O O O O Ce O O Ta O O Ce", "tags": "010100010111011111010101011000001110111100011011101101011010000110011010122222112222222112211212121211111112222112212221112122121212211111221111111111111111111111111111111", "positions_angstrom": [[0.085, 1.847, 6.459], [1.026, 8.1, 9.455], [5.733, 1.923, 9.122], [3.528, 1.646, 12.066], [9.48, 2.924, 5.828], [9.494, 8.159, 6.399], [8.336, 3.964, 6.455], [1.384, 8.713, 12.479], [6.788, 7.422, 6.169], [3.189, 3.266, 11.613], [6.875, 1.432, 10.132], [3.521, 0.215, 12.739], [6.843, 3.628, 5.88], [10.05, 4.866, 12.304], [4.953, 8.26, 11.268], [2.652, 4.844, 12.042], [4.301, 6.874, 11.703], [2.069, 10.055, 13.068], [8.656, 5.58, 6.35], [8.466, 6.598, 13.385], [0.212, 9.227, 6.75], [0.022, 3.4, 11.707], [4.4, 2.756, 8.727], [9.681, 2.432, 12.771], [8.275, 7.118, 6.831], [8.835, 7.187, 9.867], [1.314, 8.82, 10.871], [4.267, 8.167, 5.388], [3.259, 9.254, 6.138], [3.869, 7.798, 8.506], [1.657, 8.867, 6.027], [5.261, 3.991, 6.141], [6.389, 2.584, 14.173], [8.185, 6.013, 10.775], [4.112, 5.909, 14.034], [4.216, 2.88, 5.516], [2.087, 7.32, 12.934], [7.549, 9.352, 11.451], [8.529, 5.454, 12.249], [3.61, 3.305, 10.012], [1.594, 2.156, 5.91], [10.28, 0.24, 6.263], [2.362, 7.375, 8.934], [4.914, 8.166, 9.67], [4.219, 9.585, 11.808], [8.092, 7.309, 8.451], [8.348, 1.567, 9.501], [4.735, 3.738, 12.346], [6.759, 2.194, 11.551], [3.715, 9.208, 7.708], [6.19, 3.226, 12.644], [8.724, 8.602, 10.652], [5.203, 6.975, 6.067], [7.425, 4.337, 12.727], [8.313, 3.641, 8.035], [8.163, 10.089, 12.777], [9.245, 9.571, 13.858], [0.012, 2.103, 8.061], [10.416, 6.931, 9.645], [4.516, 6.73, 7.507], [3.172, 1.799, 6.187], [5.078, 5.465, 5.441], [3.427, 1.845, 7.798], [1.51, 2.868, 11.649], [9.897, 3.49, 10.214], [3.462, 0.288, 5.631], [4.916, 3.97, 7.753], [5.514, 1.033, 18.624], [6.754, 10.367, 10.499], [9.313, 2.744, 8.929], [3.225, 6.177, 12.651], [0.502, 9.185, 8.369], [10.4, 8.757, 13.119], [4.372, 4.383, 22.57], [1.896, 2.628, 24.327], [4.704, 6.133, 24.381], [9.954, 2.626, 24.382], [1.896, 6.13, 24.328], [2.998, 0.865, 18.797], [9.71, 5.934, 18.616], [3.262, 9.63, 22.854], [7.144, 9.632, 24.326], [5.85, 7.879, 23.956], [0.598, 4.375, 23.957], [4.372, 0.881, 22.57], [1.844, 7.881, 22.369], [0.597, 7.877, 23.956], [5.65, 9.712, 20.45], [3.22, 8.02, 15.672], [0.6, 0.876, 23.957], [8.512, 9.629, 22.854], [8.4, 4.304, 18.722], [8.6, 8.583, 14.98], [9.624, 0.878, 22.569], [4.322, 2.607, 19.097], [7.095, 7.876, 22.369], [10.214, 7.954, 18.991], [1.896, 9.628, 24.327], [2.98, 2.617, 20.723], [7.146, 6.132, 24.329], [4.263, 5.85, 17.055], [0.376, 9.69, 20.515], [6.974, 4.406, 20.242], [5.531, 4.309, 18.799], [5.714, 2.644, 20.62], [1.471, 7.87, 20.232], [1.539, 4.264, 20.278], [3.261, 6.132, 22.854], [5.847, 0.879, 23.957], [4.704, 9.629, 24.381], [7.142, 2.628, 24.326], [4.313, 9.687, 18.894], [7.266, 9.032, 16.595], [9.955, 6.127, 24.379], [1.844, 4.38, 22.371], [8.697, 6.714, 16.971], [8.511, 2.626, 22.855], [8.512, 6.127, 22.854], [4.702, 2.633, 24.382], [8.224, 9.562, 20.775], [2.928, 9.554, 20.689], [0.428, 5.931, 20.327], [9.622, 4.375, 22.57], [8.251, 2.691, 20.711], [3.262, 2.632, 22.854], [7.094, 0.879, 22.37], [0.211, 0.724, 18.58], [5.847, 4.381, 23.958], [9.439, 2.565, 18.925], [7.092, 4.381, 22.371], [8.219, 6.269, 20.408], [1.844, 0.882, 22.369], [9.623, 7.878, 22.567], [6.721, 7.861, 20.285], [2.915, 4.289, 18.771], [2.932, 6.198, 20.625], [6.762, 0.941, 20.322], [3.899, 2.76, 16.97], [4.373, 7.881, 22.568], [9.954, 9.627, 24.381], [1.641, 0.812, 20.257], [0.422, 2.547, 20.407], [4.337, 5.943, 19.132], [5.127, 7.765, 18.94], [9.261, 2.112, 16.78], [9.821, 0.389, 14.689], [9.346, 9.68, 19.159], [7.621, 8.623, 18.602], [9.181, 9.807, 17.184], [0.479, 7.113, 15.292], [5.225, 9.597, 16.993], [2.559, 8.268, 18.491], [2.107, 3.599, 16.948], [1.161, 9.578, 16.529], [9.223, 6.529, 15.159], [2.072, 4.652, 15.583], [1.371, 1.962, 16.273], [1.058, 6.3, 17.694], [10.509, 0.64, 16.496], [1.652, 7.795, 16.706], [8.235, 0.882, 18.988], [6.354, 7.442, 15.623], [7.125, 0.367, 15.748], [9.185, 4.645, 15.166], [5.198, 1.108, 15.842], [4.283, 0.311, 14.189], [5.72, 6.039, 20.629], [4.625, 6.8, 15.561], [6.448, 8.256, 11.887], [0.456, 3.945, 18.28], [8.615, 2.627, 14.517]]}, "run_times": ["melt and quench of 2 cells with the learned potential PET-MAD, 64 runs (171 atoms): 2,213 to 5,624 s each on 4 vCPUs (AMD EPYC, Intel Xeon).", "r²SCAN relaxation, 128 runs (171 atoms): 453 to 12,162 s each on 16 vCPUs (AMD EPYC, Intel Xeon).", "HSE06 single point, 4 runs (171 atoms): 829 to 1,451 s each on 16 vCPUs (Intel Xeon)."]}